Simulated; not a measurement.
{"formula": "TiPt6In", "space_group": "P4/mmm", "property": "relaxed structure and formation energy", "method": {"name": "r²SCAN", "program": "our DFT code", "known_error": "On alloys and other crystals with few anions or none in our tests, it missed measured formation enthalpies by 0.05 eV per atom and volumes by 1.5% on average. Its competing phases and elements may have used one too. Put on one zero, their energies agreed within 0.13 meV per atom in nine of ten, but about one magnetic run in fifty ended in another state."}, "notes": ["A learned potential took the relaxation's first steps, and DFT finished it. No distortion of lower symmetry was looked for, except any that an order of spins or orbitals brings, so the crystal may be unstable against one.", "The values with spin–orbit coupling rest on a further run, with no atom moved. All the others leave it out. In our tests on six compounds, our DFT code and VASP differed by 0.01 eV per atom on average in the coupling's effect on the formation energy.", "The hull is built from a list of measured and predicted phases of these elements, in the same method. Most of those were relaxed by a learned potential and then loosely by DFT, which in a few left the potential's cell as it was.", "In our tests the cohesive energies of 22 transition metals missed by 0.4 eV per atom on average, and a compound carries its elements' errors in proportion.", "The states at the Fermi level are averaged over about 0.1 eV.", "A label such as Pt1 counts that element's sites, in the structure's order.", "The formation energy is relative to ω-Ti (lower in r²SCAN than its usual form), fcc Pt and tetragonal In.", "Our list of phases has no other structure of this formula, so none was compared."], "values": {"formation_energy_eV_per_atom": -0.725, "energy_above_hull_meV_per_atom": 0, "cohesive_energy_eV_per_atom": 5.87, "band_gap_eV": 0.0, "states_at_fermi_level_per_eV_per_atom": 0.53, "unenhanced_sommerfeld_coefficient_mJ_per_K2_per_mol_of_atoms": 1.24, "density_g_per_cm3": 17.74, "volume_Å3_per_atom": 15.6, "magnetic_order": "none", "formation_energy_with_spin_orbit_eV_per_atom": -0.695, "band_gap_with_spin_orbit_eV": 0.0, "states_at_fermi_level_with_spin_orbit_per_eV_per_atom": 0.5, "dimensions_of_bonding": 3, "is_polar": false, "nearest_neighbours_Å": {"Pt–Pt": 2.74, "Ti–Pt": 2.74, "Pt–In": 2.8}, "neighbours": {"Ti": "12 Pt (8 at 2.74 and 4 at 2.80 Å) [cuboctahedron]", "Pt1": "8 Pt at 2.74 Å and 4 Ti at 2.80 Å [cuboctahedron]", "Pt2": "4 In at 2.80 Å and 8 Pt at 2.88 Å [cuboctahedron]", "Pt3": "2 Ti at 2.74 Å, 8 Pt (2 at 2.74, 4 at 2.80 and 2 at 2.88 Å) and 2 In at 2.88 Å [cuboctahedron]", "In": "12 Pt (4 at 2.80 and 8 at 2.88 Å) [cuboctahedron]"}, "shortest_distances_of_other_pairs_Å": {"Ti–Ti": 3.96, "In–In": 3.96, "Ti–In": 3.97}, "lowest_mixture_of_other_formulas": [{"formula": "Ti2Pt9In", "space_group": "P4/mmm", "share_of_atoms": 0.5, "formation_energy_eV_per_atom": -0.799, "structure_is_from": "Alexandria"}, {"formula": "TiPt9In2", "space_group": "P4/mmm", "share_of_atoms": 0.5, "formation_energy_eV_per_atom": -0.632, "structure_is_from": "Alexandria"}], "energy_above_that_mixture_meV_per_atom": -9}, "structure": {"cell": {"a": 3.963, "c": 7.945}, "sites": [["Ti", "1a", 0, 0, 0], ["Pt", "1c", 0.5, 0.5, 0], ["Pt", "1d", 0.5, 0.5, 0.5], ["Pt", "4i", 0, 0.5, 0.2377], ["In", "1b", 0, 0, 0.5]], "relaxed_in": "r²SCAN", "before_relaxation": {"source": "a calculated one from the Alexandria database", "space_group": "P4/mmm", "cell": {"a": 3.995, "c": 8.003}, "sites": [["Ti", "1a", 0, 0, 0], ["Pt", "1c", 0.5, 0.5, 0], ["Pt", "1d", 0.5, 0.5, 0.5], ["Pt", "4i", 0, 0.5, 0.2372], ["In", "1b", 0, 0, 0.5]]}}, "notes_on_the_results": {"notes": ["The relaxed crystal is itself among the listed phases, one from Alexandria.", "No lower state came from starting with parallel spins."]}, "run_times": {"relaxation_and_ground_state": ["The learned potential PET-MAD, first guess at the structure, which DFT may not use (8 atoms): 11 s on 4 vCPUs (AMD EPYC).", "Our DFT code, r²SCAN single point, 5 runs (8 atoms): from 8 s (294 k-points, light settings) to 12 s (810 k-points) on 4 vCPUs (AMD EPYC), summing to 52 s.", "Our DFT code, r²SCAN relaxation (8 atoms, 294 k-points, 5 steps): 12 s on 4 vCPUs (AMD EPYC).", "Our DFT code, r²SCAN single point with band energies (8 atoms, 384 k-points, bands at 178 k-points): 21 s on 4 vCPUs (AMD EPYC).", "Our DFT code, r²SCAN single point with density of states (8 atoms, 144 k-points, 1,152-point k-mesh for the density of states): 11 s on 4 vCPUs (AMD EPYC).", "Our DFT code, r²SCAN+SOC single point with density of states (8 atoms, 144 k-points, 1,152-point k-mesh for the density of states): 16 s on 16 vCPUs (AMD EPYC).", "Together these used 11 vCPU-minutes."]}}